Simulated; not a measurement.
{"formula": "SrCePd2Sn4", "space_group": "Amm2", "property": "relaxed structure and formation energy", "method": {"name": "r²SCAN", "program": "dft", "known_error": "On alloys and other crystals with few anions or none in our tests, it missed measured formation enthalpies by 0.05 eV per atom and volumes by 1.5% on average. Its competing phases and elements may have used any of our builds. Put on one zero, their energies agreed within 0.13 meV per atom in nine of ten, but about one magnetic run in fifty ended in another state."}, "notes": ["A learned potential took the relaxation's first steps, and DFT finished it. No distortion of lower symmetry was looked for, except any that an order of spins or orbitals brings, so the crystal may be unstable against one.", "The values with spin–orbit coupling rest on a further run, with no atom moved and the spins started along c. All the others leave it out.", "The hull is built from a list of measured and predicted phases of these elements, in the same method. Most of those were relaxed by a learned potential and then loosely by DFT, which in a few left the potential's cell as it was.", "In our tests the cohesive energies of 22 transition metals missed by 0.4 eV per atom on average, and a compound carries its elements' errors in proportion.", "The states at the Fermi level are averaged over about 0.1 eV.", "A label such as Pd1 counts that element's sites, in the structure's order.", "Our list of phases has no other structure of this formula, so none was compared.", "r²SCAN leaves the 4f electron of trivalent Ce at the Fermi level, which can make an insulator a metal. A partly filled 4f shell has several states in r²SCAN, and a calculation can end in one that is up to 0.1 eV per atom above the lowest. r²SCAN puts grey tin, the reference for Sn, about 0.1 eV per atom too far below white tin, the metal (against the real difference in Mehl et al., arXiv:2010.07168). So a metal's formation energy can be about 0.1 eV too high for each Sn atom, as our fit to measured intermetallics also finds, with a wide scatter. That changes its energy above the hull only where elemental Sn is a competing phase.", "r²SCAN can give a metal moments that are too large, or that the real one lacks, and can choose the wrong order.", "The moment on Ce is the spin alone, without the orbital moment, which opposes the spin and is usually larger."], "caution": "Some of these results are doubtful; see the notes after them.", "structure": {"cell": {"a": 4.58, "b": 4.578, "c": 19.551}, "sites": [["Sr", "2a", 0, 0, 0], ["Ce", "2b", 0.5, 0, 0.2209], ["Pd", "2a", 0, 0, 0.7828], ["Pd", "2b", 0.5, 0, 0.4305], ["Sn", "2a", 0, 0, 0.3577], ["Sn", "2a", 0, 0, 0.6509], ["Sn", "2b", 0.5, 0, 0.5663], ["Sn", "2b", 0.5, 0, 0.8565]], "relaxed_in": "r²SCAN", "before_relaxation": {"source": "a calculated one from the Open Quantum Materials Database", "space_group": "Amm2", "cell": {"a": 4.634, "b": 4.589, "c": 19.634}, "sites": [["Sr", "2a", 0, 0, 0], ["Ce", "2b", 0.5, 0, 0.219], ["Pd", "2a", 0, 0, 0.7826], ["Pd", "2b", 0.5, 0, 0.4302], ["Sn", "2a", 0, 0, 0.3579], ["Sn", "2a", 0, 0, 0.6507], ["Sn", "2b", 0.5, 0, 0.5657], ["Sn", "2b", 0.5, 0, 0.8552]]}}, "values": {"formation_energy_eV_per_atom": -0.744, "energy_above_hull_meV_per_atom": 5, "cohesive_energy_eV_per_atom": 4.12, "band_gap_eV": 0.0, "states_at_fermi_level_per_eV_per_atom": 0.38, "unenhanced_sommerfeld_coefficient_mJ_per_K2_per_mol_of_atoms": 0.9, "density_g_per_cm3": 7.42, "volume_Å3_per_atom": 25.62, "magnetic_order": "antiferromagnetic", "kind_of_order_is_decided_in_this_method": false, "net_moment_μB_per_formula_unit": 0.0, "formation_energy_with_spin_orbit_eV_per_atom": -0.741, "band_gap_with_spin_orbit_eV": 0.0, "states_at_fermi_level_with_spin_orbit_per_eV_per_atom": 0.38, "dimensions_of_bonding": 3, "is_polar": true, "nearest_neighbours_Å": {"Pd–Sn": 2.58, "Ce–Pd": 3.46, "Sr–Sn": 3.49}, "neighbours": {"Sr": "10 Sn at 3.49 to 3.73 Å and 4 Pd at 3.51 Å", "Ce": "4 Pd at 3.46 Å and 10 Sn (2 at 3.50, 6 at 3.52 and 2 at 3.79 Å)", "Pd1": "5 Sn (1 at 2.58, 2 at 2.71 and 2 at 2.72 Å) and 4 Ce at 3.46 Å", "Pd2": "5 Sn (1 at 2.65, 2 at 2.70 and 2 at 2.71 Å) and 4 Sr at 3.51 Å", "Sn1 and Sn4": "4 Pd at 2.70 to 2.72 Å, 4 Sn at 3.24 Å, 2 Ce at 3.50 to 3.52 Å and 2 Sr at 3.60 to 3.62 Å [distorted cuboctahedron]", "Sn2": "1 Pd at 2.58 Å, 2 Sn at 2.83 Å, 4 Ce at 3.52 Å and 2 Sr at 3.73 Å", "Sn3": "1 Pd at 2.65 Å, 2 Sn at 2.83 Å, 4 Sr at 3.49 Å and 2 Ce at 3.79 Å"}, "lowest_mixture_of_other_formulas": [{"formula": "Ce3Pd4Sn6", "space_group": "Pnma", "share_of_atoms": 0.542, "formation_energy_eV_per_atom": -0.804, "structure_is_from": "the Materials Project"}, {"formula": "SrPdSn2", "space_group": "Cmcm", "share_of_atoms": 0.333, "formation_energy_eV_per_atom": -0.716, "structure_is_by_analogy": true}, {"formula": "SrSn2", "space_group": "P6_3mc", "share_of_atoms": 0.125, "formation_energy_eV_per_atom": -0.604, "structure_is_by_analogy": true}], "energy_above_that_mixture_meV_per_atom": 5}, "notes_on_the_results": {"notes": ["The formation energy is relative to fcc Sr (ferromagnetic in r²SCAN, unlike the real metal; the moments lower that metal by about 8 meV per Sr atom), fcc Ce, fcc Pd (ferromagnetic in r²SCAN, unlike the real metal; the moments lower that metal by about 10 meV per Pd atom) and grey Sn.", "The magnetic order is undecided, since the lowest states are too close to rank with confidence."]}, "run_times": {"relaxation_and_ground_state": ["The learned potential PET-MAD, first guess at the structure, which DFT may not use (8 atoms): 15 s on 4 vCPUs (AMD EPYC).", "r²SCAN single point, 3 runs (8 atoms, spin-polarised): from 44 s (160 k-points, light settings) to 84 s (48 k-points) on 4 vCPUs (AMD EPYC), summing to 3.2 min.", "r²SCAN single point, 8 runs (spin-polarised): from 26 s to 3.5 min (both of those: 16 atoms, 80 k-points, light settings) on 16 vCPUs, summing to 16 min.", "r²SCAN relaxation, 4 runs (spin-polarised): from 94 s (8 atoms, 540 k-points, 3 steps) to 3.3 min (16 atoms, 288 k-points, 4 steps) on 16 vCPUs, summing to 10 min.", "r²SCAN single point (8 atoms, 160 k-points, light settings): 8 s on 4 vCPUs (AMD EPYC).", "r²SCAN single point with band energies (16 atoms, 288 k-points, bands at 202 k-points, spin-polarised): 3.2 min on 16 vCPUs (AMD EPYC).", "r²SCAN single point with density of states (16 atoms, 48 k-points, 384-point k-mesh for the density of states, spin-polarised): 47 s on 16 vCPUs (AMD EPYC).", "r²SCAN+SOC single point with density of states (16 atoms, 48 k-points, 384-point k-mesh for the density of states): 23 min on 16 vCPUs (AMD EPYC).", "Together these used 14 vCPU-hours."]}}